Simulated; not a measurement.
{"formula": "Y2Co3Ge5", "space_group": "Ibam", "property": "magnetocrystalline anisotropy and orbital moments", "method": {"name": "r²SCAN with spin–orbit coupling, in the projected form, by second variation, summed by tetrahedra", "program": "dft", "known_error": "On 20 ferromagnetic metals in our tests, given their measured structures and orders, it had the measured easy direction for 16 and the anisotropy constant within a factor of two for 10, but another order can reverse its sign. r²SCAN has no unique form for spins that can tilt. On 60 random magnets with small cells, in the DFT code but with smearing, older PAW data and coarser k-meshes, the spin–orbit part in its multicollinear form, which we trust less, differed from the projected form's by a median of 21%, and had the other sign for 6. In the projected form, second variation came within 10% of self-consistent runs for 56 of the 58 of those that had both."}, "notes": ["The anisotropy is for 0 K, and includes the dipolar energy. We haven't tested the orbital moments against measurements.", "An element's sites are numbered as they come in the structure.", "The remaining notes are on the crystal's structure and ground state.", "r²SCAN can give a metal moments that are too large, or that the real one lacks, and can choose the wrong order."], "structure": {"cell": {"a": 9.609, "b": 11.604, "c": 5.775}, "sites": [["Y", "8j", 0.2345, 0.3639, 0], ["Co", "4a", 0, 0, 0.25], ["Co", "8j", 0.1056, 0.639, 0], ["Ge", "4b", 0.5, 0, 0.25], ["Ge", "8g", 0, 0.2282, 0.25], ["Ge", "8j", 0.1632, 0.0948, 0]], "relaxed_in": "r²SCAN", "starting_structure": "a calculated one from the Materials Project"}, "values": {"anisotropy_constant_MJ_per_m3": 0.035, "anisotropy_energy_meV_per_magnetic_atom": 0.036, "easy_axis": "c", "hard_axis": "b", "direction_is_clear_of_the_k_point_error": true, "spin_magnetisation_T": 0.06, "orbital_moments_μB": {"spins along c": {"Co1": 0.044, "Co2": 0.001}, "spins along a": {"Co1": 0.052, "Co2": 0.003}}}, "ground_state": {"method": "r²SCAN", "program": "dft", "energy_above_hull_meV_per_atom": 0, "magnetic_order": "ferromagnetic"}, "notes_on_the_results": {"notes": ["Spin–orbit coupling is added to the collinear state by second variation. In r²SCAN the spin moments within atomic spheres are Co1 0.94, Co2 0.04 μB.", "The easiest direction is c. Spins along a cost 0.0355 meV per magnetic atom more, and along b, the hardest, 0.0664. The barrier between the first two is K = 0.0353 MJ/m³, to within about 0.0102 from the k-points and how they are summed.", "In meV per magnetic atom, the energy along a less that along c is made of +0.051 from spin–orbit coupling in second variation with smearing, −0.020 from removing the smearing and +0.005 from the dipolar fields between the atoms (without a sample's shape). Half the change in each element's spin–orbit energy is Y +0.005, Co +0.032, Ge +0.011. That splits what two elements cause together equally between them, and would add up to the first part if second order were exact.", "Orbital moments are means over a site's atoms, projected on orthogonalised (Löwdin) atomic orbitals, in second variation, and positive where parallel to the atom's spin.", "The anisotropy field 2|K|/M would be 1.43 T and the hardness 3.39, but no field, magnetic hardness or energy product is given as a value where μ₀M is under 0.2 T.", "The dipolar part is summed over the spin density of the run without spin–orbit coupling. It leaves out each atom's field on itself, taking an atom to be all the points that lie nearest to it. With touching spheres as the atoms, it would be +0.0051 meV per magnetic atom, in place of +0.0052.", "In its projected form, r²SCAN sees the spin density only along the direction that is being tested, so a tilt of the spins away from that direction has no exchange field.", "The finest k-mesh has 1,152 points. The directions' energies are summed on it by tetrahedra, which have no smearing but converge more slowly with the k-mesh. The density, the spin and orbital moments and the elements' shares have a Gaussian smearing of 0.1 eV. The PAW data and the cutoff, of 561 eV, are the defaults of the DFT code.", "The remaining notes are on the crystal's structure and ground state.", "The crystal's relaxation began in space group C2/c with 20 atoms in the primitive cell, and ended within 0.03 Å of the higher symmetry of space group Ibam."]}, "run_times": {"this_property": ["r²SCAN single point (20 atoms, 144 k-points, spin-polarised): 53 s on 16 vCPUs (Intel Xeon).", "NumPy and SciPy, dipolar sum over the spin density: 10 s on 16 vCPUs (Intel Xeon).", "r²SCAN single point with force-theorem magnetic anisotropy, continued from the converged state (20 atoms, 144 k-points, 1,152-point k-mesh for the non-self-consistent bands, spin-polarised): 8.1 min on 16 vCPUs (Intel Xeon).", "Together these used 2.4 vCPU-hours."]}}